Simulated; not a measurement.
{"formula": "La2CoN3", "space_group": "Immm", "property": "Bader charges", "method": {"name": "r²SCAN, with Bader's analysis of the density", "program": "our DFT code", "known_error": "In our tests on over 100 crystals, our DFT code's and VASP's mean charges of an element differed by 0.01 e in the median, and by about 0.3 e at most, in perchlorates, where our DFT code's match a calculation with all the electrons."}, "notes": ["Sites are numbered by element in the order of the structure's list, and are given only where an element's atoms differ by 0.05 e or more.", "A Bader charge is not an oxidation state: in a salt it's usually smaller, and in an alloy it also counts how the atoms share the space.", "Our own script averages the atoms' charges, and gives any maximum of the density on a bond between two like atoms of a non-metal or metalloid to those atoms.", "Electrons between the atoms, as in an electride, count as an atom's unless the density has a maximum there.", "The remaining notes are on the crystal's structure and ground state.", "r²SCAN can give a metal moments that are too large, or that the real one lacks, and can choose the wrong order."], "structure": {"cell": {"a": 3.68, "b": 3.819, "c": 12.615}, "sites": [["La", "4i", 0, 0, 0.3543], ["Co", "2a", 0, 0, 0], ["N", "2d", 0.5, 0, 0.5], ["N", "4i", 0, 0, 0.155]], "relaxed_in": "r²SCAN", "starting_structure": "a calculated one from the Open Quantum Materials Database"}, "values": {"mean_charges_e": {"La": 1.84, "Co": 0.88, "N": -1.52}, "charges_of_unlike_sites_e": {"N1": -1.39, "N2": -1.59}, "mean_basin_volumes_Å3": {"La": 18.6, "Co": 11.5, "N": 13.3}}, "ground_state": {"method": "r²SCAN", "program": "our DFT code", "energy_above_hull_meV_per_atom": 0, "magnetic_order": "ferromagnetic"}, "run_times": {"this_property": ["Our DFT code, r²SCAN single point with Bader charges (6 atoms, 1,600 k-points, spin-polarised): 31 s on 16 vCPUs (AMD EPYC)."]}}